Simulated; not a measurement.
{"formula": "Lu6FeSb2", "space_group": "P-62m", "property": "orbital make-up of the electronic states", "method": {"name": "r²SCAN, with Löwdin's projections of the states", "program": "our DFT code", "known_error": "In our tests on 61 crystals, our DFT code and VASP agreed within 0.05 eV on a centre and 1 point on a share nine times in ten, but another choice of orbitals often changes a share by 10 to 60% of itself, and typically moves a centre by 0.1 eV, or by 0.3 for an early metal's d and 0.7 for a metal's p."}, "notes": ["Our DFT code projects the states on free atoms' orbitals, made orthogonal by Löwdin's method, and our own script averages over energy, so counts and shares are approximate.", "A shell's centre is the mean energy of the middle 80% of its filled states, over all its element's atoms, and its marks are the means around their 10% and 90% points. Its count includes its share of the bonds, so a formally empty shell has one too.", "Energies are from the Fermi level, and states are counted down to −12 eV, or −17 for Lu 5d, Sb 5s and Sb 5p. A shell may have gaps between its marks, so its centre is a mean and needn't be a level. Weight in a distant band can pull a mark far out, and the centre too.", "Densities of states are of both spins, and are converged to about 5%, except beside narrow peaks and in dips. Those at the Fermi level are averaged over about 0.1 eV, so beside a steep edge they take in its tail.", "The rest of the states lies in shells that aren't named, such as most elements' outer s, or in no orbital, as between the atoms. Most metals' empty p shells aren't projected on, so their neighbours' counts and shares take in part of that weight.", "The d shell of Lu is wide enough to take in part of the neighbours' states, so its weight in the filled states and at the Fermi level can be too high.", "r²SCAN puts Lu's filled 4f levels too high, so their centre is too shallow.", "These states are calculated without spin–orbit coupling, which would split Lu 4f and Sb 5p.", "The remaining notes are on the crystal's structure and ground state.", "r²SCAN can give a metal moments that are too large, or that the real one lacks, and can choose the wrong order."], "values": {"filled_shells": {"Lu 5d": {"electrons_per_atom": 2.2, "centre_eV": -1.9, "lower_mark_eV": -5.6, "upper_mark_eV": -0.3}, "Lu 4f": {"electrons_per_atom": 14.0, "centre_eV": -5.1, "lower_mark_eV": -5.4, "upper_mark_eV": -4.8}, "Fe 3d": {"electrons_per_atom": 6.7, "centre_eV": -2.39, "lower_mark_eV": -3.2, "upper_mark_eV": -0.8}, "Sb 5s": {"electrons_per_atom": 1.4, "centre_eV": -10.0, "lower_mark_eV": -10.5, "upper_mark_eV": -7.8}, "Sb 5p": {"electrons_per_atom": 3.8, "centre_eV": -3.21, "lower_mark_eV": -4.9, "upper_mark_eV": -1.3}}, "states_at_the_fermi_level_per_eV_per_atom": 0.56, "mean_states_per_eV_per_atom_in_ranges_from_the_fermi_level": {"−1.5 to 0 eV": 0.83, "−0.3 to 0 eV": 0.69, "0 to 0.3 eV": 0.7, "0 to 1.5 eV": 0.8}, "shares_at_the_fermi_level_percent": {"Lu 5d": 78, "Fe 3d": 5, "Sb 5p": 4, "the rest": 12}, "states_at_the_fermi_level_per_eV_per_atom_of_its_element": {"Lu 5d": 0.66, "Lu 4f": 0.002, "Fe 3d": 0.27, "Sb 5s": 0.011, "Sb 5p": 0.1}}, "structure": {"cell": {"a": 7.979, "c": 4.09}, "sites": [["Lu", "3f", 0.3934, 0, 0], ["Lu", "3g", 0.7625, 0, 0.5], ["Fe", "1a", 0, 0, 0], ["Sb", "2d", "1/3", "2/3", 0.5]], "relaxed_in": "r²SCAN", "starting_structure": "a measured one from the Crystallography Open Database"}, "ground_state": {"method": "r²SCAN", "program": "our DFT code", "energy_above_hull_meV_per_atom": 0, "magnetic_order": "ferromagnetic"}, "notes_on_the_results": {"notes": ["Within 1.5 eV of the Fermi level the density of states, per eV and atom and averaged over about 0.1 eV, is highest (1.18) at −0.80 eV. It stays above half of that from −1.58 to −0.48 eV, which reaches beyond those 1.5 eV. Within 1.5 eV of the Fermi level it is lowest (0.47) at −0.35 eV."]}, "run_times": {"this_property": ["Our DFT code, r²SCAN single point with density of states (9 atoms, 225 k-points, 1,600-point k-mesh for the density of states, spin-polarised): 1.7 min on 16 vCPUs (AMD EPYC)."]}}